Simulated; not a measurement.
{"formula": "Sr3Au4As2", "space_group": "C2/m", "property": "optical response and colour of a metal", "method": {"name": "r²SCAN+rVV10", "program": "dft", "known_error": "In our tests on 21 metals, its reflectance near 633 nm missed the measured one by 4 percentage points in the median, but by 19 to 28 in copper, TiN and AuAl₂, and in an earlier test by 38 in VN."}, "notes": ["The spectrum is that of independent particles, without local fields or spin–orbit coupling. The free electrons' damping isn't calculated, but taken as 0.1 eV. The transitions between bands are smeared by 0.1 eV, and their lifetimes, which would smooth peaks and dips, are left out.", "A reflectance is a flat surface's at normal incidence, and the colour is that of its mirror reflection in daylight. They and ε are means over polarisations. The film is free-standing and has that mean ε, and the sunlight is AM1.5G. The sphere is far smaller than the wavelength, and a value for a range is a mean over photon energy.", "r²SCAN+rVV10 puts the filled d bands of Au too high, so any transitions from them begin too low, in a true metal by some tenths of an eV.", "The lowest plasmon is taken as the first energy at which ε₁ rises through zero with an ε₂ under 2, or under 5 if that zero is sharp. The strongest peak of energy loss can lie far higher. Over 8 eV ε₁ often grazes zero, so the plasmon can be many eV wide, and another zero could have counted. Its energy hasn't been tested against measurement."], "structure": {"cell": {"a": 11.4, "b": 4.518, "c": 8.96, "beta": 107.21}, "sites": [["Sr", "2a", 0, 0, 0], ["Sr", "4i", 0.3337, 0, 0.3379], ["Au", "4i", 0.0538, 0, 0.381], ["Au", "4i", 0.2799, 0, 0.9352], ["As", "4i", 0.393, 0, 0.7209]], "relaxed_in": "r²SCAN+rVV10", "starting_structure": "a calculated one from the Alexandria database"}, "values": {"unscreened_plasma_energy_of_free_electrons_eV": 3.55, "least_unscreened_plasma_energy_over_polarisations_eV": 0.63, "polarisation_of_plasmon_and_onset": "in the direction in which the crystal conducts best", "lowest_plasmon_eV": 12.12, "interband_onset_eV": null, "reflectance_percent": {"450 nm": 47, "550 nm": 47, "633 nm": 43, "650 nm": 42}, "permittivity_at_633_nm": {"ε1": 11, "ε2": 14}, "interband_ε2": {"0.5 eV": 9.8, "0.75 eV": 6.6, "1 eV": 5.9, "1.25 eV": 5.4, "1.5 eV": 6.3, "2 eV": 15, "3 eV": 10, "5 eV": 6.8}, "colour_CIELAB": {"L*": 73, "a*": -2, "b*": -1, "C*": 2}, "sunlight_absorbed_by_an_opaque_piece_percent": 56, "daylight_through_a_10_nm_film_percent": 28, "width_of_hyperbolic_range_eV": 0.71, "absorption_of_a_small_sphere_in_water_um2_per_um3": {"400 to 700 nm": 16, "700 to 1350 nm": 6.6}, "mean_interband_ε2_from_800_to_2500_nm": 6.4}, "ground_state": {"method": "r²SCAN+rVV10", "program": "dft", "energy_above_hull_meV_per_atom": 25, "magnetic_order": "none"}, "notes_on_the_results": {"notes": ["The free electrons' plasma energy is 3.55 eV (4.5 at 27° from c, 4.1 along b and 0.6 at 44° from a). The plasmon is given for light polarised in the direction in which the crystal conducts best. That polarisation's ε₁ first rises through zero at 1.39 eV, but with an ε₂ of 9.1 that is too damped to count as a plasmon. The lowest zero that is sharp, or has little loss, is the plasmon at 12.12 eV.", "Up to 8 eV, the mean ε₂ of the transitions between bands has a local peak of 16 at 2.2 eV. For light polarised in the direction in which the crystal conducts best, the ε₂ of the transitions between bands is already over 1 at 0.3 eV, the lowest energy that is looked at, so no onset is given. A clear window, in which it stays under 1 just above the plasmon, is looked for only where the plasmon lies under 5 eV.", "At 633 nm, by axis, ε is 5.7 + 9.5i at 21° from c, 9.4 + 24i along b and 17 + 10i at 39° from a. Depending on the polarisation, the reflectance runs from 35 to 52%, a contrast of 17 points.", "Between 0.5 and 5 eV, a small sphere of it in water absorbs with its most prominent peak at 1.22 eV, where its cross-section for each volume is 8.1 μm² per μm³ and ε is −3.7 + 9.3i for the polarisation that absorbs most. By 5 eV that cross-section has risen further, to 57. The sphere's plasmon needs ε₁ near −3.5 and a small ε₂.", "From 0.3 eV, the lowest energy that is looked at, to 1.01 eV the crystal is hyperbolic: ε₁ is negative for one polarisation and positive for another, and in both larger in size than ε₂. The loss matters least at 0.40 eV, where ε is −82 + 34i along b and 9.0 + 1.2i at 44° from a. Its upper end is set by the negative ε₁, and just beyond it ε is −10 + 11i at 26° from c."]}, "run_times": {"this_property": ["r²SCAN+rVV10 single point with independent-particle optics (9 atoms, 288 k-points, 144-point k-mesh for the optics, 146 bands, k·p interpolation between the k-points): 50 s on 16 vCPUs (AMD EPYC)."]}}